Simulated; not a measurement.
{"formula": "K2NiCl6", "space_group": "Fm-3m", "property": "refractive index and optical absorption", "method": {"name": "r²SCAN+U+rVV10 by independent particles, moved to HSE06's gap, without excitons, local fields, phonons or spin–orbit coupling", "program": "dft"}, "notes": ["The onsets share the error of HSE06's gap. In our tests on eight compounds of Cr, Fe, Co or Ni without moments, HSE06's gap was always wider than the measured one, by 0.5 to 2.3 eV, about as much as it lay above plain r²SCAN's.", "The remaining notes are on the crystal's structure and ground state.", "In a compound of low-spin Fe, Co or Ni without moments, the gap in r²SCAN+U+rVV10 can be too wide as well as too narrow."], "caution": "Some of these results are doubtful; see the notes after them.", "values": {"refractive_index_at_long_wavelengths": 2.2, "electronic_permittivity": 4.82, "refractive_index_at_589_nm": 2.83, "abbe_number": null, "onset_of_direct_absorption_at_1_per_μm_eV": 2.21, "onset_above_band_gap_eV": 0.69, "onset_of_direct_absorption_at_10_per_μm_eV": 2.33, "direct_absorption_at_589_nm_per_μm": 0.23, "efficiency_of_an_ideal_solar_cell_0.5_μm_thick_by_direct_absorption_percent": 12.8}, "structure": {"cell": {"a": 9.455}, "sites": [["K", "8c", 0.25, 0.25, 0.25], ["Ni", "4a", 0, 0, 0], ["Cl", "24e", 0.2354, 0, 0]], "relaxed_in": "r²SCAN+U+rVV10 (U = 2.4 eV on Ni)", "starting_structure": "a calculated one from the Alexandria database"}, "ground_state": {"method": "r²SCAN+U+rVV10", "program": "dft", "energy_above_hull_meV_per_atom": 72, "magnetic_order": "none"}, "notes_on_the_results": {"notes": ["The shift to HSE06's gap, of 0.96 eV, is probably set by d or f levels. It would then be false for the other transitions, and this spectrum far from the real one.", "Every transition is moved up by 0.96 eV, which makes the least direct gap 1.54 eV, as in HSE06. The band gap in HSE06 is 1.51 eV, and without phonons nothing is absorbed between the two.", "The transition across r²SCAN+U+rVV10's least direct gap, at X, is forbidden or nearly so: its Kane energy 2|p|²/m is under 0.01 eV. The first transition at that point whose mean Kane energy is 1 eV or more lies 2.74 eV higher.", "Direct absorption that is under 1 per μm, but can still matter in a thick piece, begins at the least direct gap of 1.54 eV.", "Up to 9 eV, the mean ε₂, smoothed by 0.1 eV, has peaks of 10 at 2.7 eV and 5.7 at 4.9 eV.", "Light of 589 nm lies above the direct gap, so the index there is the real part of a complex one, which we haven't tested and which can change fast with the wavelength. The index rises by 0.6865 from 656 to 486 nm, for an Abbe number of 2.7, which doesn't count, since the crystal absorbs at or near those wavelengths.", "Sunlight (AM1.5G) offers 28.5 mA/cm² above the band gap of 1.51 eV, of which a film 500 nm thick on a mirror, with no reflection at its front, absorbs 11.6. With only the radiative loss of a perfect absorber with that gap, a film's efficiency would be 12.8%. That is as uncertain as the absorption near the edge.", "The shift exceeds the gap that it corrects, so the strength of the absorption near the edge is uncertain.", "If this gap lies between the filled and the empty d levels of Ni, HSE06 may overstate it, since in pyrite it sets such levels over 1 eV farther apart than GW does (Zhang and Jiang, 2021, Front. Chem. 9, 747972). The onsets would then be too high, and the index too low."], "on_the_method": {"known_error": "In our test on pyrite, in which so large a shift was set by d levels, this method put the edge of absorption over 1 eV too high."}}, "run_times": {"this_property": ["HSE06 single point (9 atoms, 4×4×4 k-mesh): 14 s on 16 vCPUs (Intel Xeon).", "r²SCAN+U+rVV10 single point with independent-particle optics (9 atoms, 6×6×6 k-mesh, 84 bands, k·p interpolation between the k-points): 35 s on 4 vCPUs (Intel Xeon).", "r²SCAN+U+rVV10 single point with independent-particle optics (9 atoms, 6×6×6 k-mesh, 1 k-point for the optics, 19 empty bands): 41 s on 4 vCPUs (Intel Xeon).", "Together these used 8.8 vCPU-minutes."]}}